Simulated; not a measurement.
{"formula": "AgSbSiO5", "space_group": "Pnna", "property": "spin–orbit splittings at the band edges", "method": {"name": "r²SCAN with spin–orbit coupling", "program": "dft", "known_error": "In our tests on 11 semiconductors with no atom heavier than tellurium, r²SCAN's split-off energies were typically 5% under the measured ones (in Carrier and Wei, arXiv:cond-mat/0403409), while its gaps are usually too narrow, and its spin splittings have had only one test against measurement (Sakano et al., arXiv:1205.3005)."}, "notes": ["The bands, and so the gap, were made self-consistent with spin–orbit coupling, with no atom moved.", "The crystal has an inversion, which with time reversal keeps every level twofold, so no band's spins are split.", "Coordinates of k are in the reciprocal axes of the conventional cell.", "The remaining notes are on the crystal's structure and ground state.", "r²SCAN puts Cu's and Ag's filled d levels too high, so such a compound's gap is typically 0.8 to 1.5 eV too narrow, and can close."], "values": {"r²SCAN_gap_without_the_coupling_eV": 2.32, "r²SCAN_gap_with_the_coupling_eV": 2.26, "valence_top_at": "zone-boundary point k = (0, 0.5, 0.5)", "conduction_bottom_at": "Γ", "valence_spin_splitting_meV": 0, "valence_spin_splitting_coefficient_α_eV_Å": 0, "conduction_spin_splitting_meV": 0, "conduction_spin_splitting_coefficient_α_eV_Å": 0}, "structure": {"cell": {"a": 12.755, "b": 10.761, "c": 6.276}, "sites": [["Ag", "8e", 0.1345, 0.093, 0.4646], ["Sb", "4a", 0, 0, 0], ["Sb", "4d", 0.8674, 0.25, 0.25], ["Si", "4c", 0.25, 0, 0.9228], ["Si", "4d", 0.4383, 0.25, 0.25], ["O", "8e", 0.0171, 0.1327, 0.7867], ["O", "8e", 0.0228, 0.6201, 0.7319], ["O", "8e", 0.1411, 0.7257, 0.0542], ["O", "8e", 0.1495, 0.0099, 0.0807], ["O", "8e", 0.2435, 0.62, 0.7364]], "relaxed_in": "r²SCAN", "starting_structure": "a calculated one from the Open Quantum Materials Database"}, "ground_state": {"method": "r²SCAN", "program": "dft", "energy_above_hull_meV_per_atom": 30, "magnetic_order": "none"}, "notes_on_the_results": {"notes": ["Without the coupling, neither edge is a threefold level that lies clear of the other bands, so no split-off energy is given."]}, "run_times": {"this_property": ["r²SCAN+SOC single point with band energies (64 atoms, 12 k-points, with a search for the band edges over many further k-points): 63 s on 16 vCPUs (AMD EPYC)."]}}